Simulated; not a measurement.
{"formula": "Ba2Ag5In5", "space_group": "Amm2", "property": "electric field gradients and quadrupole couplings", "method": {"name": "r²SCAN", "program": "dft", "known_error": "In our tests on 74 crystals, 83 quadrupole couplings of various elements lay typically 10% from the measured ones, and within 25% four times in five, though small ones can be far off."}, "notes": ["The gradients are for atoms at rest. Vzz is the tensor's principal value of largest size. A coupling is the size of eQVzz/h, for the isotope's tabulated quadrupole moment Q (Stone, IAEA, INDC(NDS)-0833, 2021). A site's number counts its element's sites in the structure's order.", "Spin–orbit coupling is left out, which can move the gradients at and beside In. In our tests it moved some heavy elements' by next to nothing, and Bi's in Bi₂Se₃ by over half."], "caution": "Some of these results are doubtful; see the notes after them.", "values": {"sites": {"Ba1": {"Vzz_1e21_V_per_m2": 4.33, "asymmetry": 0.19, "isotope": "137Ba", "quadrupole_coupling_size_MHz": 24.7, "highest_NQR_line_MHz": 12.4}, "Ba2": {"Vzz_1e21_V_per_m2": 4.01, "asymmetry": 0.73, "isotope": "137Ba", "quadrupole_coupling_size_MHz": 22.9, "highest_NQR_line_MHz": 12.4}, "Ag1": {"Vzz_1e21_V_per_m2": -3.96, "asymmetry": 0.92}, "Ag2": {"Vzz_1e21_V_per_m2": -7.23, "asymmetry": 0.96}, "Ag3": {"Vzz_1e21_V_per_m2": -6.15, "asymmetry": 0.85}, "In1": {"Vzz_1e21_V_per_m2": 5.74, "asymmetry": 0.48, "Vzz_axis": "along a", "isotope": "115In", "quadrupole_coupling_size_MHz": 107, "highest_NQR_line_MHz": 17.5}, "In2": {"Vzz_1e21_V_per_m2": -6.27, "asymmetry": 0.88, "Vzz_axis": "at 28° to its shortest bond (to Ag)", "isotope": "115In", "quadrupole_coupling_size_MHz": 117, "highest_NQR_line_MHz": 18.2}}}, "structure": {"cell": {"a": 6.008, "b": 11.24, "c": 9.304}, "sites": [["Ba", "2a", 0, 0, 0], ["Ba", "2b", 0.5, 0, 0.3747], ["Ag", "2a", 0, 0, 0.6182], ["Ag", "4d", 0, 0.1847, 0.4108], ["Ag", "4e", 0.5, 0.1894, 0.9591], ["In", "2b", 0.5, 0, 0.7699], ["In", "8f", 0.2459, 0.2186, 0.682]], "relaxed_in": "r²SCAN", "starting_structure": "a calculated one, made by putting other elements into a structure from the Materials Project or the Crystallography Open Database and relaxing it with the learned potential PET-OMat"}, "ground_state": {"method": "r²SCAN", "program": "dft", "energy_above_hull_meV_per_atom": 64, "magnetic_order": "none"}, "notes_on_the_results": {"notes": ["By Löwdin's projections, In1's p orbital along the axis of Vzz holds 0.77 electrons, and the two across it 0.81 each on average; In2's p orbital along the axis of Vzz holds 0.91 electrons, and the two across it 0.77 each on average. These counts move charge from anions to cations, so they compare only between sites with like neighbours, and to about 0.03 electron. In our tests an imbalance of under 0.2 electron followed the gradient poorly.", "At Ba1, Ba2, Ag1, Ag2 and Ag3, a coarser mesh of k-points may change the gradient by up to a quarter, or by 0.04 × 10²¹ V/m² where it is small.", "Where the asymmetry is near 1, Vzz's sign and axis say little."]}, "run_times": {"this_property": ["r²SCAN single point with electric field gradients, 2 runs (12 atoms): 16 s (288 k-points) and 30 s (588 k-points) on 16 vCPUs (AMD EPYC).", "r²SCAN single point (12 atoms, 288 k-points): 23 s on 16 vCPUs (AMD EPYC).", "Together these used 18 vCPU-minutes."]}}